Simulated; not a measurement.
{"formula": "SrCrF6", "space_group": "R-3", "property": "magnetocrystalline anisotropy and orbital moments", "method": {"name": "r²SCAN with spin–orbit coupling, in the projected form, by second variation", "program": "dft", "known_error": "Our tests hardly cover such a crystal, and so don't give its error. r²SCAN has no unique form for spins that can tilt. On 60 random magnets with small cells, in the DFT code but with older PAW data and coarser k-meshes, the spin–orbit part in its multicollinear form, which we trust less, differed from the projected form's by a median of 21%, and had the other sign for 6. In the projected form, second variation came within 10% of self-consistent runs for 56 of the 58 of those that had both."}, "notes": ["These values belong to the calculated collinear order, which may well not be the real one, and another order would have others.", "None of the insulators with first-row d³ or high-spin d⁵ ions that we set against measurement had a measured anisotropy over 0.3 meV per magnetic atom. Where the calculated one was larger, PBE and r²SCAN have differed by as much as a factor of two or three.", "The anisotropy is for 0 K, and includes the dipolar energy. We haven't tested the orbital moments against measurements.", "The remaining notes are on the crystal's structure and ground state.", "In our tests on five chlorides and bromides, the gap in r²SCAN with a U was up to 1.5 eV too narrow. We have tested no fluoride, whose gap may be several eV too narrow.", "r²SCAN+U can choose the wrong magnetic order, or give one to a crystal that really has none."], "caution": "Some of these results are doubtful; see the notes after them.", "structure": {"cell": {"a": 5.292, "c": 14.748}, "sites": [["Sr", "3a", 0, 0, 0], ["Cr", "3b", 0, 0, 0.5], ["F", "18f", 0.0227, 0.291, 0.4278]], "relaxed_in": "r²SCAN+U (U = 1 eV on Cr)", "starting_structure": "a calculated one from the Open Quantum Materials Database"}, "values": {"anisotropy_constant_MJ_per_m3": -0.5, "anisotropy_energy_meV_per_magnetic_atom": -0.37, "easy_plane_at_right_angles_to": "c", "direction_is_clear_of_the_known_error": null, "spin_magnetisation_T": 0.2, "orbital_moments_μB": {"spins along c": {"Cr": -0.021}, "spins along [−0.46 1 0]": {"Cr": -0.042}}}, "ground_state": {"method": "r²SCAN+U", "program": "dft", "energy_above_hull_meV_per_atom": 31, "magnetic_order": "ferromagnetic", "kind_of_order_is_decided_in_this_method": false}, "notes_on_the_results": {"notes": ["These values may be far off, even in sign, since it is an insulator whose Cr has 2 of one spin's d orbitals, and none of the other's, over 80% full.", "Spin–orbit coupling is added to the collinear state by second variation. In r²SCAN the spin moments within atomic spheres are Cr 1.61 μB. This calculation leaves out the U, so its moments and gap differ from the ground state's. Without spin–orbit coupling, and on a rough k-mesh, the gap is about 0.8 eV.", "The spins come out lying in the plane at right angles to c. Along c they cost 0.372 meV per magnetic atom more, so K = −0.50 MJ/m³.", "In meV per magnetic atom, the energy along [−0.46 1 0] less that along c is made of −0.370 from spin–orbit coupling in second variation and −0.002 from the dipolar fields between the atoms (without a sample's shape). Half the change in each element's spin–orbit energy is Sr +0.003, Cr −0.318, F −0.051. That splits what two elements cause together equally between them, and would add up to the first part if second order were exact.", "Orbital moments are means over a site's atoms, projected on orthogonalised (Löwdin) atomic orbitals, in second variation, and positive where parallel to the atom's spin.", "The anisotropy field 2|K|/M would be 6.4 T, but no field, magnetic hardness or energy product is given as a value where μ₀M is under 0.2 T.", "The dipolar part is summed over the spin density of the run without spin–orbit coupling. It leaves out each atom's field on itself, taking an atom to be all the points that lie nearest to it. With touching spheres as the atoms, it would be −0.006 meV per magnetic atom, in place of −0.002.", "In its projected form, r²SCAN sees the spin density only along the direction that is being tested, so a tilt of the spins away from that direction has no exchange field.", "The finest k-mesh has 1,000 points, with a smearing of 0.05 eV. The directions are compared by their free energies at that smearing. The PAW data and the cutoff, of 627 eV, are the defaults of the DFT code.", "The remaining notes are on the crystal's structure and ground state.", "The crystal's relaxation began in space group P-1 with 8 atoms in the primitive cell, and ended within 0.03 Å of the higher symmetry of space group R-3.", "The crystal lies 31 meV per atom above another structure of this formula, one from the Materials Project in space group C2/m.", "The magnetic order is undecided, since the lowest states are too close to rank with confidence.", "The gap depends on the order: in r²SCAN+U and on the same k-points, another state, with opposed spins and no net moment, has a gap that is 0.09 eV wider."]}, "run_times": {"this_property": ["r²SCAN single point, 2 runs (8 atoms, spin-polarised): 22 s (100 k-points) and 22 s (5×5×5 k-mesh) on 4 vCPUs (Intel Xeon).", "NumPy and SciPy, dipolar sum over the spin density: 4 s on 4 vCPUs (Intel Xeon).", "r²SCAN single point with force-theorem magnetic anisotropy, continued from the converged state (8 atoms, 5×5×5 k-mesh, 10×10×10 k-mesh for the non-self-consistent bands, spin-polarised): 3.2 min on 4 vCPUs (Intel Xeon).", "Together these used 16 vCPU-minutes."]}}